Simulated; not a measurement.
{"material": "amorphous Ta₂O₅", "defect": "Ag in place of Ta", "method": "These results are calculated by density functional theory, in the hybrid HSE06 unless a key names another functional. The film is modelled by 6 periodic cells, with no surface, which were chosen from 8 for a low energy and a wide gap. First the learned potential PET-MAD-S 1.6 quenched them from the melt at about 70 K/ps, with springs to keep hot anions from pairing. r²SCAN then aged each by keeping whichever of over 100 local disturbances lowered it, and r²SCAN+rVV10 relaxed it to zero stress. Plain r²SCAN then relaxed its atoms once more. Each site is a random Ta atom of a cell. The film only relaxes about the defect, and isn't melted or annealed with it, so an impurity that was there during growth may be bonded otherwise. Our plane-wave PAW DFT code relaxed each charge at fixed volume and spin, first in r²SCAN (500 eV) from distorted starts and from the neighbouring charges' structures, and then in HSE06 (450 eV) from the best of those, at Γ. Spin–orbit coupling and zero-point motion are left out. Charged cells have Kumagai and Oba's correction, and vertical levels that of Gake et al., both in our own code, with the film's dielectric constants from perturbation theory in r²SCAN, at Γ in one to three of its cells.", "known_error": "In our tests, mostly on vacancies, H and main-group guests in oxides and nitrides, a site's thermodynamic level in HSE06 moved by 0.05 eV in VASP at the same structures (root mean square), by 0.2 in a cell four times as large, and by 0.2 with 60% more starts, which moved a mean of six sites by 0.1. Most hardly moved, and a few by 1 eV or more. Those starts moved HSE06's vertical levels by 0.4 eV, and formation energies in both HSE06 and r²SCAN by 0.2, apart from two sites in Si₃N₄. Where we compared them, HSE06's gaps of such cells lay from about 1.5 eV under measured ones (SiO₂ and AlN) to about 1 over (Nb₂O₅), so whether a level near an edge is in a real film's gap isn't settled.", "check_against_measurements": "In HSE06, eleven vertical levels in amorphous oxides were 0.9 eV from measured absorption, photoemission and detrapping energies (root mean square), which misses our bar of 0.6, though an absorption also has the attraction that these leave out. The error in a change was 1.2 eV, against 2.1 for predicting none. HSE06's thermodynamic levels in two silicate glasses failed against redox potentials in melts: under 80% of pairs were in order, and changes were worse than predicting none. A melt compensates each charge and these cells don't, and the errors follow the defect's charge, by about 1 eV for each unit.", "definitions": "A level is the Fermi level at which two relaxed charges are equal in energy, whatever barrier lies between them. A vertical level keeps the atoms of its first charge, and has no attraction between electron and hole. Each method's edges are its own highest filled and lowest empty levels of the same cell with nothing added. They can be tail states, and they and the film's own traps can lie on the miscoordinated atoms that a fast quench leaves. U is the level at which a charge gains an electron less that at which it loses one. It is given only at sites where every carrier is on or beside the defect, and the spin on the Ag changes in both steps with no bond between anions made or broken, so its mean needn't be the difference of the mean levels. A carrier counts as spread if under about half of it lies in a sphere of 15 atoms' volume. So small a cell can't hold a shallow, hydrogen-like state. A state with no unpaired electron is spin-restricted. Each method has its own state of each charge, which is the lowest that it found, except that one with a spread carrier has to be 0.7 eV lower to count, and one with a carrier trapped elsewhere 0.5 eV. Charges that weren't tried can be lower, as the film itself can trap further carriers. A bond is any contact within 0.45 Å of the covalent radii's sum that no third atom bridges at over 80°. Formation energies have the Fermi level at the method's own valence edge, and exchange atoms with fcc Ag and bcc Ta. They leave out what the glass itself gained, where undoing the defect shows a gain. If the Ag held all the change, its formal valence would be the charge plus 5. An atom's spin or share is that in its Voronoi cell.", "charges_tried": ["0", "−1", "−2", "−3", "−4"], "site": "2 of 6", "place_angstrom": [7.32, 11.47, 8.37], "bonds_of_the_Ta_that_was_there_in_r2scan": "O at 1.83, O at 1.90, O at 1.95, O at 2.04, O at 2.08, O at 2.20 Å", "the_host_cells_atoms_by_number_of_bonds_in_r2scan": {"O": {"2": 39, "3": 36}, "Ta": {"5": 3, "6": 19, "7": 7, "8": 1}}, "structure_before_relaxing_made_from_the_r2scan_host": {"lattice_angstrom": [[10.972, 0.326, 0.178], [0.326, 10.692, 0.306], [0.178, 0.302, 11.403]], "positions_angstrom": {"O1": [9.12, 1.11, 5.41], "O2": [6.64, 9.66, 9.04], "O3": [6.94, 6.23, 7.43], "O4": [2.41, 11.3, 6.2], "O5": [-0.69, 6.85, 5.86], "O6": [0.71, 10.57, 8.87], "O7": [4.7, 2.61, 10.35], "O8": [5.0, 7.22, 8.99], "O9": [5.05, 10.96, 4.93], "O10": [4.13, 5.21, 5.41], "O11": [1.78, 2.2, 9.85], "O12": [7.24, 2.14, 0.61], "O13": [6.12, 8.64, 3.87], "O14": [2.3, 6.56, 7.61], "O15": [3.1, 6.68, 10.69], "O16": [1.21, -0.17, 0.06], "O17": [9.2, 5.9, 4.28], "O18": [11.85, 8.94, 10.78], "O19": [10.72, 2.73, 11.84], "O20": [6.11, 3.66, 3.48], "O21": [3.36, 7.73, 4.37], "O22": [10.75, 1.38, 3.61], "O23": [0.74, 7.41, 3.54], "O24": [1.09, 4.45, 0.43], "O25": [10.9, 8.22, 8.24], "O26": [6.83, 5.93, 4.72], "O27": [7.34, 10.65, 6.46], "O28": [9.76, 2.86, 9.66], "O29": [2.49, 4.42, 9.53], "O30": [5.36, 8.13, 11.57], "O31": [5.08, 6.54, 2.51], "O32": [4.83, 9.87, 7.11], "O33": [9.37, 0.71, 1.64], "O34": [8.5, 4.32, 6.14], "O35": [7.92, 8.31, 6.05], "O36": [9.06, 9.84, 4.25], "O37": [0.17, 4.16, 8.31], "O38": [1.68, 2.04, 1.8], "O39": [10.62, 2.53, 6.91], "O40": [9.73, 5.13, 11.0], "O41": [7.64, 4.14, 8.94], "O42": [5.32, 7.67, 6.09], "O43": [-1.21, 10.54, 10.7], "O44": [2.3, 7.06, 1.43], "O45": [9.37, 5.84, 7.84], "O46": [1.03, 5.11, 5.94], "O47": [9.27, 8.24, 10.52], "O48": [0.05, 4.51, 2.79], "O49": [8.17, 2.11, 7.61], "O50": [3.13, 0.96, 8.37], "O51": [4.05, 9.06, 2.14], "O52": [7.53, 6.54, 10.31], "O53": [1.52, 9.93, 2.88], "O54": [2.13, 5.14, 3.78], "O55": [3.35, 3.11, 3.4], "O56": [2.87, 3.1, 7.06], "O57": [10.34, 6.9, 1.13], "O58": [4.72, 1.64, 1.7], "O59": [1.23, 2.74, 4.7], "O60": [5.44, 5.37, 10.97], "O61": [3.26, 9.29, 9.56], "O62": [6.61, 10.23, 1.36], "O63": [3.38, 4.55, 1.39], "O64": [5.05, 10.72, 10.9], "O65": [4.38, 2.5, 5.35], "O66": [4.72, 4.62, 8.47], "O67": [7.19, 1.25, 9.94], "O68": [7.52, 7.62, 1.45], "O69": [7.94, 5.13, 1.75], "O70": [11.21, 10.17, 6.13], "O71": [0.66, 6.06, 9.71], "O72": [6.82, 1.14, 3.43], "O73": [8.72, 3.01, 3.49], "O74": [9.09, 10.19, 8.16], "O75": [5.35, 1.66, 7.69], "Ta76": [2.46, 8.34, 2.86], "Ta77": [4.45, 6.31, 12.17], "Ta78": [7.82, 4.61, 3.48], "Ta79": [5.12, 9.08, 9.89], "Ta80": [0.24, 5.82, 4.24], "Ta81": [0.33, 6.09, 7.58], "Ta82": [2.77, 3.79, 5.21], "Ta83": [5.98, 8.61, 1.94], "Ta84": [0.95, 6.64, -0.04], "Ta85": [8.39, 6.34, 6.15], "Ta86": [1.78, 3.88, 2.24], "Ta87": [0.42, 0.71, 1.55], "Ta88": [5.6, 1.16, 0.05], "Ta89": [11.29, 4.23, 10.46], "Ta90": [8.83, 1.56, -0.27], "Ta91": [9.37, 9.85, 6.15], "Ta92": [8.78, 6.74, 11.74], "Ta93": [8.68, 1.03, 3.46], "Ta94": [0.26, 1.14, 5.36], "Ta95": [10.26, 9.46, 9.58], "Ta96": [5.11, 2.06, 3.51], "Ta97": [3.45, 2.87, 8.94], "Ta98": [3.45, 6.04, 8.92], "Ta99": [6.5, 5.53, 9.11], "Ta100": [6.09, 9.38, 5.7], "Ta101": [3.84, 0.93, 6.44], "Ta102": [4.97, 6.63, 4.59], "Ta103": [2.15, 10.82, 9.91], "Ta104": [9.28, 3.69, 7.79], "Ag105": [7.32, 11.47, 8.37]}}, "gap_in_hse06_ev": 4.84, "gap_in_r2scan_ev": 3.73, "levels": [{"charges": "0/−1", "above_valence_edge_in_hse06_ev": 1.56, "below_conduction_edge_in_hse06_ev": 3.28, "above_valence_edge_in_r2scan_ev": 0.78, "notes_on_hse06": ["Here a carrier lies mainly on the film's atoms beyond the defect's first neighbours at charge 0, in a trap that the film has anyway or that the defect made."]}, {"charges": "−1/−2", "above_valence_edge_in_hse06_ev": 1.98, "below_conduction_edge_in_hse06_ev": 2.86, "above_valence_edge_in_r2scan_ev": 0.73, "notes_on_hse06": ["Here the spin changes on the atoms beside the Ag, and hardly on the Ag itself."]}, {"charges": "−2/−3", "above_valence_edge_in_hse06_ev": 2.04, "below_conduction_edge_in_hse06_ev": 2.81, "above_valence_edge_in_r2scan_ev": 1.48}, {"charges": "−3/−4", "above_valence_edge_in_hse06_ev": 2.32, "below_conduction_edge_in_hse06_ev": 2.52, "above_valence_edge_in_r2scan_ev": 1.73}], "vertical_levels": [{"from_charge": "−1", "to_charge": "−2", "above_valence_edge_in_hse06_ev": 3.94, "below_conduction_edge_in_hse06_ev": 0.9}, {"from_charge": "−2", "to_charge": "−1", "above_valence_edge_in_hse06_ev": 0.09, "below_conduction_edge_in_hse06_ev": 4.75}, {"from_charge": "−2", "to_charge": "−3", "above_valence_edge_in_hse06_ev": 3.43, "below_conduction_edge_in_hse06_ev": 1.41}, {"from_charge": "−3", "to_charge": "−2", "above_valence_edge_in_hse06_ev": 0.46, "below_conduction_edge_in_hse06_ev": 4.38}, {"from_charge": "−3", "to_charge": "−4", "above_valence_edge_in_hse06_ev": 3.46, "below_conduction_edge_in_hse06_ev": 1.39}, {"from_charge": "−4", "to_charge": "−3", "above_valence_edge_in_hse06_ev": 1.18, "below_conduction_edge_in_hse06_ev": 3.67}], "u_by_charge_in_hse06_ev": {"−3": 0.29}, "states_in_hse06": [{"charge": "0", "unpaired_electrons": 2, "carriers": "some trapped elsewhere in the film", "lowest_of_the_charges_tried_at_fermi_levels": "below 1.56 eV", "formation_energy_in_r2scan_ev": 12.56, "bonds_of_the_added_Ag": "O at 2.03, O at 2.12, O at 2.26, O at 2.34, O at 2.37 Å", "new_bonds_between_anions": ["O34–O49 at 1.28 Å"], "atoms_with_most_spin": [{"atom": "O34", "spin": 0.58, "from_the_added_atom_angstrom": 3.2, "bonds": "O at 1.28, Ta at 2.21 Å"}, {"atom": "Ag105", "spin": 0.53}, {"atom": "O49", "spin": 0.49, "from_the_added_atom_angstrom": 2.1, "bonds": "O at 1.28, Ta at 2.12, Ag at 2.12 Å"}, {"atom": "O2", "spin": 0.15, "from_the_added_atom_angstrom": 2.0, "bonds": "Ta at 1.79, Ag at 2.03 Å"}], "other_minima": [{"uncorrected_energy_over_this_in_hse06_ev": 0.65, "unpaired_electrons": 0, "carriers": "on or beside the defect"}, {"uncorrected_energy_over_this_in_hse06_ev": 0.73, "unpaired_electrons": 2, "carriers": "on or beside the defect"}, {"uncorrected_energy_over_this_in_hse06_ev": 1.01, "unpaired_electrons": 2, "carriers": "on or beside the defect"}, {"uncorrected_energy_over_this_in_hse06_ev": 1.64, "unpaired_electrons": 4, "carriers": "on or beside the defect"}], "unpaired_electrons_tried_in_either_method": [0, 2, 4], "starts": {"HSE06": 6, "r²SCAN": 31}, "largest_force_ev_per_angstrom": 0.019, "relaxed_positions_of_atoms_that_moved_over_0.15_angstrom": {"O1": [9.06, 1.29, 5.27], "O2": [6.55, 9.46, 9.14], "O4": [2.32, 11.51, 6.07], "O7": [4.47, 2.48, 10.47], "O8": [4.93, 7.06, 9.05], "O9": [4.89, 11.0, 4.85], "O11": [1.69, 2.08, 9.82], "O12": [7.93, 2.0, 1.47], "O14": [2.36, 6.45, 7.5], "O15": [3.21, 6.63, 10.85], "O16": [1.39, -0.22, 0.08], "O17": [9.22, 5.72, 4.47], "O18": [11.85, 9.1, 10.73], "O20": [6.09, 3.8, 3.38], "O22": [10.66, 1.53, 3.47], "O27": [7.31, 10.65, 6.21], "O29": [2.48, 4.26, 9.62], "O31": [5.22, 6.5, 2.56], "O33": [9.7, 0.39, 1.49], "O34": [7.81, 3.19, 6.67], "O35": [8.07, 8.38, 5.91], "O36": [9.04, 10.06, 4.04], "O37": [0.17, 4.25, 8.48], "O39": [10.5, 2.67, 6.86], "O40": [9.91, 5.21, 10.89], "O43": [-1.42, 10.48, 10.57], "O44": [2.18, 7.28, 1.42], "O45": [9.45, 5.5, 7.38], "O47": [9.3, 8.17, 10.38], "O48": [0.06, 4.68, 2.76], "O49": [7.99, 2.24, 7.52], "O50": [2.91, 0.83, 8.28], "O53": [1.71, 10.08, 3.06], "O59": [1.15, 2.91, 4.52], "O60": [5.57, 5.17, 11.1], "O63": [3.33, 4.65, 1.54], "O64": [4.93, 10.58, 10.94], "O67": [7.16, 1.71, 10.59], "O69": [8.07, 5.12, 1.64], "O70": [11.17, 10.39, 6.02], "O71": [1.13, 6.23, 9.61], "O72": [6.8, 1.27, 3.66], "O73": [8.7, 3.17, 3.69], "O74": [9.09, 10.14, 7.98], "O75": [4.96, 1.86, 7.81], "Ta77": [4.61, 6.19, 12.22], "Ta79": [5.04, 8.89, 9.92], "Ta84": [1.03, 6.82, -0.06], "Ta85": [8.34, 6.57, 6.08], "Ta87": [0.6, 0.66, 1.54], "Ta88": [5.39, 0.98, 0.08], "Ta89": [11.48, 4.12, 10.62], "Ta90": [8.87, 1.43, -0.09], "Ta91": [9.31, 10.1, 5.94], "Ta92": [8.86, 6.72, 11.62], "Ta93": [8.65, 1.21, 3.14], "Ta94": [0.18, 1.32, 5.21], "Ta95": [10.18, 9.5, 9.42], "Ta97": [3.44, 2.68, 8.91], "Ta98": [3.26, 5.94, 9.03], "Ta100": [5.98, 9.55, 5.6], "Ta103": [2.05, 10.66, 9.88], "Ta104": [9.44, 3.66, 8.09], "Ag105": [7.12, 11.3, 8.48]}}, {"charge": "−1", "unpaired_electrons": 1, "carriers": "on or beside the defect", "lowest_of_the_charges_tried_at_fermi_levels": "above 1.56 eV and below 1.98 eV", "formation_energy_in_r2scan_ev": 13.34, "correction_included_in_hse06_ev": 0.08, "bonds_of_the_added_Ag": "O at 2.25, O at 2.32, O at 2.36, O at 2.45, O at 2.56 Å", "new_bonds_between_anions": ["O34–O49 at 1.30 Å"], "atoms_with_most_spin": [{"atom": "O49", "spin": 0.5, "from_the_added_atom_angstrom": 2.4, "bonds": "O at 1.30, Ta at 2.11, Ag at 2.36 Å"}, {"atom": "O34", "spin": 0.44, "from_the_added_atom_angstrom": 3.5, "bonds": "O at 1.30, Ta at 2.11 Å"}], "other_minima": [{"uncorrected_energy_over_this_in_hse06_ev": 0.66, "unpaired_electrons": 1}, {"uncorrected_energy_over_this_in_hse06_ev": 0.89, "unpaired_electrons": 1}, {"uncorrected_energy_over_this_in_hse06_ev": 1.24, "unpaired_electrons": 1}, {"uncorrected_energy_over_this_in_hse06_ev": 1.27, "unpaired_electrons": 3}, {"uncorrected_energy_over_this_in_hse06_ev": 1.45, "unpaired_electrons": 3}, {"uncorrected_energy_over_this_in_hse06_ev": 2.21, "unpaired_electrons": 3, "carriers": "some trapped elsewhere in the film"}], "unpaired_electrons_tried_in_either_method": [1, 3], "starts": {"HSE06": 8, "r²SCAN": 34}, "largest_force_ev_per_angstrom": 0.039, "relaxed_positions_of_atoms_that_moved_over_0.15_angstrom": {"O1": [9.08, 1.29, 5.22], "O2": [6.59, 9.29, 9.12], "O4": [2.34, 11.56, 6.01], "O7": [4.43, 2.45, 10.45], "O8": [4.92, 7.01, 9.06], "O11": [1.66, 2.07, 9.79], "O12": [7.95, 1.98, 1.43], "O14": [2.37, 6.41, 7.5], "O15": [3.2, 6.64, 10.87], "O16": [1.43, -0.23, 0.06], "O17": [9.21, 5.69, 4.52], "O18": [11.86, 9.08, 10.74], "O20": [6.09, 3.79, 3.39], "O22": [10.67, 1.53, 3.42], "O23": [0.77, 7.52, 3.64], "O27": [7.34, 10.67, 6.25], "O28": [9.71, 2.72, 9.69], "O29": [2.48, 4.25, 9.66], "O30": [5.39, 7.99, 11.64], "O31": [5.22, 6.5, 2.57], "O33": [9.72, 0.36, 1.45], "O34": [7.95, 3.47, 6.53], "O35": [8.03, 8.39, 5.88], "O36": [9.03, 10.04, 4.01], "O37": [0.17, 4.23, 8.48], "O39": [10.53, 2.68, 6.82], "O40": [9.89, 5.17, 10.9], "O43": [-1.46, 10.43, 10.55], "O44": [2.15, 7.27, 1.44], "O45": [9.45, 5.56, 7.45], "O47": [9.34, 8.08, 10.32], "O48": [0.04, 4.73, 2.75], "O49": [8.0, 2.36, 7.19], "O50": [2.87, 0.84, 8.23], "O53": [1.72, 10.09, 3.03], "O56": [2.67, 3.19, 7.03], "O59": [1.13, 2.95, 4.45], "O60": [5.54, 5.14, 11.11], "O61": [3.23, 9.17, 9.42], "O63": [3.3, 4.66, 1.55], "O64": [4.93, 10.55, 10.91], "O66": [4.63, 4.58, 8.6], "O67": [7.14, 1.71, 10.59], "O70": [11.18, 10.41, 5.98], "O71": [1.11, 6.2, 9.62], "O72": [6.81, 1.28, 3.63], "O73": [8.72, 3.15, 3.63], "O74": [9.18, 10.03, 7.92], "O75": [4.86, 1.95, 7.76], "Ta77": [4.6, 6.18, 12.22], "Ta79": [5.08, 8.86, 9.9], "Ta84": [1.01, 6.8, -0.05], "Ta85": [8.33, 6.57, 6.1], "Ta87": [0.6, 0.65, 1.5], "Ta88": [5.35, 0.97, 0.06], "Ta89": [11.49, 4.11, 10.6], "Ta90": [8.86, 1.4, -0.13], "Ta91": [9.31, 10.12, 5.94], "Ta92": [8.86, 6.7, 11.6], "Ta93": [8.66, 1.19, 3.11], "Ta94": [0.2, 1.33, 5.17], "Ta95": [10.18, 9.47, 9.4], "Ta97": [3.4, 2.69, 8.87], "Ta98": [3.25, 5.93, 9.05], "Ta100": [6.04, 9.56, 5.64], "Ta103": [2.08, 10.63, 9.85], "Ta104": [9.42, 3.66, 8.04], "Ag105": [7.08, 11.44, 8.68]}}, {"charge": "−2", "unpaired_electrons": 0, "carriers": "on or beside the defect", "lowest_of_the_charges_tried_at_fermi_levels": "above 1.98 eV and below 2.04 eV", "formation_energy_in_r2scan_ev": 14.07, "correction_included_in_hse06_ev": 0.3, "bonds_of_the_added_Ag": "O at 1.90, O at 1.95, O at 1.98, O at 2.04, O at 2.49 Å", "other_minima": [{"uncorrected_energy_over_this_in_hse06_ev": 0.52, "unpaired_electrons": 0}, {"uncorrected_energy_over_this_in_hse06_ev": 0.57, "unpaired_electrons": 2}], "unpaired_electrons_tried_in_either_method": [0, 2], "starts": {"HSE06": 3, "r²SCAN": 23}, "largest_force_ev_per_angstrom": 0.037, "relaxed_positions_of_atoms_that_moved_over_0.15_angstrom": {"O2": [6.75, 9.49, 9.17], "O5": [-0.88, 7.39, 5.43], "O14": [2.44, 6.36, 7.55], "O23": [0.77, 7.48, 3.38], "O25": [11.43, 8.24, 8.32], "O27": [7.43, 10.54, 6.54], "O32": [4.94, 9.93, 7.23], "O34": [8.7, 4.48, 6.42], "O35": [7.76, 8.27, 5.92], "O36": [8.92, 9.86, 4.11], "O37": [-0.06, 4.2, 8.38], "O39": [10.68, 2.35, 6.94], "O41": [7.78, 4.2, 8.99], "O43": [-1.27, 10.4, 10.62], "O45": [9.51, 6.58, 7.74], "O46": [0.7, 5.36, 5.96], "O47": [9.42, 8.08, 10.41], "O49": [8.02, 2.03, 7.52], "O50": [2.9, 0.92, 8.25], "O56": [2.7, 3.31, 7.05], "O63": [3.32, 4.66, 1.48], "O70": [11.32, 10.15, 5.9], "O74": [9.38, 9.71, 7.91], "O75": [4.9, 1.98, 7.73], "Ta80": [0.18, 5.95, 4.18], "Ta81": [0.41, 6.09, 7.77], "Ta90": [8.78, 1.41, -0.28], "Ta91": [9.5, 9.62, 5.95], "Ta95": [10.36, 9.36, 9.48], "Ta104": [9.22, 3.33, 7.81], "Ag105": [7.44, 11.17, 8.48]}}, {"charge": "−3", "unpaired_electrons": 1, "carriers": "on or beside the defect", "lowest_of_the_charges_tried_at_fermi_levels": "above 2.04 eV and below 2.32 eV", "formation_energy_in_r2scan_ev": 15.55, "correction_included_in_hse06_ev": 0.52, "bonds_of_the_added_Ag": "O at 1.96, O at 2.01, O at 2.36, O at 2.47, O at 2.50, O at 2.54 Å", "atoms_with_most_spin": [{"atom": "Ag105", "spin": 0.58}, {"atom": "O49", "spin": 0.13, "from_the_added_atom_angstrom": 2.0, "bonds": "Ta at 1.77, Ag at 1.96 Å"}], "unpaired_electrons_tried_in_either_method": [1], "starts": {"HSE06": 2, "r²SCAN": 13}, "largest_force_ev_per_angstrom": 0.021, "relaxed_positions_of_atoms_that_moved_over_0.15_angstrom": {"O1": [9.1, 1.23, 5.22], "O2": [6.61, 9.47, 9.26], "O4": [2.42, 11.4, 5.98], "O7": [4.47, 2.55, 10.42], "O11": [1.73, 2.03, 9.79], "O12": [7.95, 1.98, 1.41], "O14": [2.38, 6.4, 7.58], "O16": [1.43, -0.28, 0.08], "O22": [10.66, 1.51, 3.4], "O25": [11.35, 8.27, 8.27], "O29": [2.43, 4.27, 9.49], "O33": [9.68, 0.33, 1.44], "O34": [8.79, 4.53, 6.44], "O35": [7.97, 8.35, 5.84], "O36": [8.99, 10.03, 3.98], "O37": [-0.03, 4.25, 8.33], "O43": [-1.4, 10.46, 10.49], "O45": [9.36, 6.55, 8.0], "O47": [9.38, 8.12, 10.41], "O50": [2.88, 0.81, 8.19], "O53": [1.63, 9.99, 3.01], "O56": [2.7, 3.14, 7.01], "O59": [1.17, 2.84, 4.48], "O61": [3.23, 9.18, 9.42], "O64": [4.82, 10.63, 10.89], "O67": [7.13, 1.65, 10.54], "O70": [11.18, 10.27, 5.92], "O72": [6.82, 1.27, 3.63], "O73": [8.71, 3.16, 3.65], "O74": [9.24, 9.83, 7.9], "O75": [4.9, 1.87, 7.78], "Ta79": [5.04, 8.89, 9.89], "Ta85": [8.46, 6.47, 6.28], "Ta87": [0.57, 0.63, 1.48], "Ta88": [5.32, 1.01, 0.01], "Ta90": [8.9, 1.4, -0.16], "Ta91": [9.29, 10.04, 5.88], "Ta93": [8.66, 1.2, 3.1], "Ta94": [0.26, 1.19, 5.18], "Ta95": [10.29, 9.39, 9.39], "Ta97": [3.4, 2.66, 8.84], "Ta98": [3.37, 5.86, 8.97], "Ta103": [2.11, 10.67, 9.88], "Ta104": [9.25, 3.34, 7.85], "Ag105": [7.33, 11.24, 8.61]}}, {"charge": "−4", "unpaired_electrons": 0, "carriers": "on or beside the defect", "lowest_of_the_charges_tried_at_fermi_levels": "above 2.32 eV", "formation_energy_in_r2scan_ev": 17.28, "correction_included_in_hse06_ev": 0.95, "bonds_of_the_added_Ag": "O at 2.16, O at 2.21, O at 2.35 Å", "unpaired_electrons_tried_in_either_method": [0, 2], "starts": {"HSE06": 1, "r²SCAN": 13}, "largest_force_ev_per_angstrom": 0.031, "relaxed_positions_of_atoms_that_moved_over_0.15_angstrom": {"O1": [9.11, 1.24, 5.19], "O2": [6.63, 9.19, 9.17], "O4": [2.42, 11.42, 5.96], "O7": [4.41, 2.44, 10.42], "O8": [4.88, 7.0, 9.08], "O11": [1.66, 2.01, 9.73], "O12": [8.06, 2.04, 1.45], "O14": [2.38, 6.38, 7.54], "O15": [3.14, 6.61, 10.84], "O16": [1.48, -0.26, 0.05], "O19": [10.85, 2.64, 11.83], "O22": [10.68, 1.53, 3.37], "O25": [11.33, 8.25, 8.3], "O27": [7.39, 10.67, 6.23], "O29": [2.41, 4.2, 9.59], "O30": [5.33, 7.99, 11.64], "O33": [9.72, 0.31, 1.42], "O34": [8.72, 4.5, 6.43], "O35": [7.96, 8.33, 5.85], "O36": [9.02, 10.02, 3.96], "O37": [0.03, 4.27, 8.36], "O39": [10.73, 2.49, 6.82], "O43": [-1.43, 10.46, 10.47], "O45": [9.35, 6.48, 8.02], "O47": [9.39, 8.08, 10.39], "O49": [8.3, 1.85, 7.65], "O50": [2.88, 0.79, 8.18], "O52": [7.45, 6.42, 10.36], "O53": [1.67, 10.02, 3.02], "O56": [2.65, 3.16, 7.0], "O59": [1.18, 2.86, 4.43], "O60": [5.48, 5.16, 11.12], "O61": [3.23, 9.15, 9.4], "O63": [3.28, 4.59, 1.51], "O64": [4.93, 10.54, 10.88], "O66": [4.61, 4.55, 8.59], "O67": [7.14, 1.75, 10.68], "O70": [11.17, 10.31, 5.94], "O71": [0.98, 6.09, 9.7], "O72": [6.83, 1.28, 3.6], "O73": [8.72, 3.17, 3.69], "O74": [9.22, 9.73, 7.86], "O75": [4.85, 1.93, 7.74], "Ta77": [4.51, 6.18, 12.23], "Ta79": [5.08, 8.82, 9.89], "Ta85": [8.45, 6.43, 6.31], "Ta87": [0.6, 0.63, 1.46], "Ta88": [5.33, 0.98, 0.04], "Ta90": [8.91, 1.41, -0.15], "Ta91": [9.27, 10.04, 5.89], "Ta93": [8.69, 1.2, 3.11], "Ta94": [0.24, 1.21, 5.16], "Ta95": [10.23, 9.4, 9.36], "Ta97": [3.37, 2.65, 8.82], "Ta98": [3.24, 5.87, 9.04], "Ta103": [2.09, 10.62, 9.84], "Ta104": [9.22, 3.3, 7.87], "Ag105": [7.01, 11.32, 8.71]}}]}